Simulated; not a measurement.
{"formula": "GeV4Te4S4", "space_group": "F-43m", "property": "orbital make-up of the electronic states", "method": {"name": "r²SCAN, with Löwdin's projections of the states", "program": "our DFT code", "known_error": "In our tests on 61 crystals, our DFT code and VASP agreed within 0.05 eV on a centre and 1 point on a share nine times in ten, but another choice of orbitals often changes a share by 10 to 60% of itself, and typically moves a centre by 0.1 eV, or by 0.3 for an early metal's d and 0.7 for a metal's p."}, "notes": ["Our DFT code projects the states on free atoms' orbitals, made orthogonal by Löwdin's method, and our own script averages over energy, so counts and shares are approximate.", "A shell's centre is the mean energy of the middle 80% of its filled states, over all its element's atoms, and its marks are the means around their 10% and 90% points. Its count includes its share of the bonds, so a formally empty shell has one too.", "Energies are from the valence-band top, and states are counted down to −17 eV. A shell may have gaps between its marks, so its centre is a mean and needn't be a level. Weight in a distant band can pull a mark far out, and the centre too.", "The shares of the highest filled and the lowest empty state are means over any states that are degenerate with them. Those within 0.3 eV can differ, since a flatter band nearby can outweigh that state.", "The rest of the states lies in shells that aren't named, such as most elements' outer s, or in no orbital, as between the atoms. Most metals' empty p shells aren't projected on, so their neighbours' counts and shares take in part of that weight.", "These states are calculated without spin–orbit coupling, which would split Te 5p.", "The remaining notes are on the crystal's structure and ground state.", "r²SCAN can choose the wrong magnetic order, or give one to a crystal that really has none."], "caution": "The crystal's structure or ground state is in some doubt; see the notes after the results.", "structure": {"cell": {"a": 10.773}, "sites": [["Ge", "4a", 0, 0, 0], ["V", "16e", 0.402, 0.402, 0.402], ["Te", "16e", 0.1372, 0.1372, 0.1372], ["S", "16e", 0.6158, 0.6158, 0.6158]], "relaxed_in": "r²SCAN", "starting_structure": "a calculated one, made by putting other elements into a structure from the Materials Project or the Crystallography Open Database and relaxing it with the learned potential PET-OMat"}, "values": {"filled_shells": {"Ge 4s": {"electrons_per_atom": 1.4, "centre_eV": -9.71, "lower_mark_eV": -12.9, "upper_mark_eV": -5.1}, "Ge 4p": {"electrons_per_atom": 2.5, "centre_eV": null, "lower_mark_eV": null, "upper_mark_eV": -1.4}, "V 3d": {"electrons_per_atom": 3.8, "centre_eV": -1.8, "lower_mark_eV": -4.9, "upper_mark_eV": -0.2}, "Te 5s": {"electrons_per_atom": 1.8, "centre_eV": -11.29, "lower_mark_eV": -12.8, "upper_mark_eV": -6.9}, "Te 5p": {"electrons_per_atom": 4.3, "centre_eV": -2.83, "lower_mark_eV": -5.8, "upper_mark_eV": -1.0}, "S 3p": {"electrons_per_atom": 4.5, "centre_eV": -3.39, "lower_mark_eV": -4.6, "upper_mark_eV": -1.7}}, "shares_within_0.3_eV_of_the_valence_band_top_percent": {"V 3d": 78, "S 3p": 11, "Te 5p": 7, "Ge 4p": 1, "the rest": 2}, "shares_within_0.3_eV_of_the_conduction_band_bottom_percent": {"V 3d": 62, "Te 5p": 13, "S 3p": 11, "Ge 4s": 6, "Ge 4p": 3, "Te 5s": 2, "the rest": 4}, "shares_of_the_highest_filled_state_percent": {"V 3d": 74, "Te 5p": 12, "S 3p": 11, "the rest": 2}, "shares_of_the_lowest_empty_state_percent": {"V 3d": 40, "Te 5p": 28, "Ge 4s": 18, "S 3p": 7, "Te 5s": 4, "the rest": 4}}, "ground_state": {"method": "r²SCAN", "program": "our DFT code", "energy_above_hull_meV_per_atom": 68, "magnetic_order": "antiferromagnetic"}, "notes_on_the_results": {"notes": ["Part of Ge 4p lies far down, among the s bands, which pull its lower mark down to −11.3 eV, and can pull its centre too, which comes out at −4.94 eV, so neither is given as a value.", "The remaining notes are on the crystal's structure and ground state.", "In its magnetic order, a distortion strains the crystal by up to 1.1% and shifts atoms by up to 0.02 Å, which is averaged out in the structure that is given.", "The ground state's band edges weren't searched for again with spin–orbit coupling, so its gap with that may be too wide.", "Calculated moments can open a gap as narrow as this crystal's in one that is really a metal, as r²SCAN's do in TaSe₂, though a real gap may also be wider."]}, "run_times": {"this_property": ["Our DFT code, r²SCAN single point with density of states (26 atoms, 48 k-points, 320-point k-mesh for the density of states, spin-polarised): 1.9 min on 16 vCPUs (AMD EPYC)."]}}